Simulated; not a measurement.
{"formula": "CaMgRu2Ge2", "space_group": "P4mm", "property": "relaxed structure and formation energy", "method": {"name": "r²SCAN", "program": "dft", "known_error": "On alloys and other crystals with few anions or none in our tests, it missed measured formation enthalpies by 0.05 eV per atom and volumes by 1.5% on average. Its competing phases and elements may have used one too. Put on one zero, their energies agreed within 0.13 meV per atom in nine of ten, but about one magnetic run in fifty ended in another state."}, "notes": ["A learned potential took the relaxation's first steps, and DFT finished it. No distortion of lower symmetry was looked for, except any that an order of spins or orbitals brings, so the crystal may be unstable against one.", "The hull is built from a list of measured and predicted phases of these elements, in the same method. Most of those were relaxed by a learned potential and then loosely by DFT, which in a few left the potential's cell as it was.", "In our tests the cohesive energies of 22 transition metals missed by 0.4 eV per atom on average, and a compound carries its elements' errors in proportion.", "The states at the Fermi level are averaged over about 0.1 eV.", "A label such as Ge1 counts that element's sites, in the structure's order.", "Our list of phases has no other structure of this formula, so none was compared."], "values": {"formation_energy_eV_per_atom": -0.481, "energy_above_hull_meV_per_atom": 16, "cohesive_energy_eV_per_atom": 4.51, "band_gap_eV": 0.0, "states_at_fermi_level_per_eV_per_atom": 0.4, "unenhanced_sommerfeld_coefficient_mJ_per_K2_per_mol_of_atoms": 0.93, "density_g_per_cm3": 6.02, "volume_Å3_per_atom": 18.95, "magnetic_order": "none", "dimensions_of_bonding": 3, "is_polar": true, "nearest_neighbours_Å": {"Ru–Ge": 2.43, "Mg–Ru": 2.84, "Ca–Ru": 3.0}, "neighbours": {"Ca": "4 Ru at 3.00 Å, 6 Ge (1 at 3.00, 4 at 3.10 and 1 at 3.29 Å) and 4 Mg at 3.79 Å", "Mg": "4 Ru at 2.84 Å, 6 Ge (1 at 3.08, 4 at 3.09 and 1 at 3.21 Å) and 4 Ca at 3.79 Å", "Ru": "4 Ge (2 at 2.43 and 2 at 2.51 Å), 2 Mg at 2.84 Å, 2 Ca at 3.00 Å and 4 Ru at 3.01 Å", "Ge1": "4 Ru at 2.43 Å, 1 Ca at 3.00 Å and 4 Mg at 3.09 Å [1 more Ca at 3.29 Å]", "Ge2": "4 Ru at 2.51 Å, 1 Mg at 3.08 Å and 4 Ca at 3.10 Å [1 more Mg at 3.21 Å]"}, "shortest_distances_of_other_pairs_Å": {"Ge–Ge": 3.92}, "lowest_mixture_of_other_formulas": [{"formula": "CaRu2Ge2", "space_group": "I4/mmm", "share_of_atoms": 0.595, "formation_energy_eV_per_atom": -0.56, "structure_is_from": "the Materials Project"}, {"formula": "CaMgGe", "space_group": "Pnma", "share_of_atoms": 0.143, "formation_energy_eV_per_atom": -0.661, "structure_is_from": "the Materials Project"}, {"formula": "MgRuGe", "space_group": "P4/nmm", "share_of_atoms": 0.143, "formation_energy_eV_per_atom": -0.371, "structure_is_from": "OQMD"}, {"formula": "Mg3Ru2", "space_group": "P4_132", "share_of_atoms": 0.119, "formation_energy_eV_per_atom": -0.138, "structure_is_from": "the Materials Project"}], "energy_above_that_mixture_meV_per_atom": 16}, "structure": {"cell": {"a": 4.251, "c": 6.291}, "sites": [["Ca", "1a", 0, 0, 0], ["Mg", "1b", 0.5, 0.5, 0.3657], ["Ru", "2c", 0.5, 0, 0.6644], ["Ge", "1a", 0, 0, 0.4765], ["Ge", "1b", 0.5, 0.5, 0.8763]], "relaxed_in": "r²SCAN", "before_relaxation": {"source": "a calculated one from the Open Quantum Materials Database", "space_group": "P4mm", "cell": {"a": 4.27, "c": 6.341}, "sites": [["Ca", "1a", 0, 0, 0], ["Mg", "1b", 0.5, 0.5, 0.3669], ["Ru", "2c", 0.5, 0, 0.6646], ["Ge", "1a", 0, 0, 0.4726], ["Ge", "1b", 0.5, 0.5, 0.8784]]}}, "notes_on_the_results": {"notes": ["The formation energy is relative to fcc Ca, hcp Mg, hcp Ru and diamond Ge.", "No lower state came from starting with parallel spins."]}, "run_times": {"relaxation_and_ground_state": ["The learned potential PET-MAD, first guess at the structure, which DFT may not use (6 atoms): 16 s on 4 vCPUs (AMD EPYC).", "r²SCAN single point, 5 runs (6 atoms): from 8 s (256 k-points, spin-polarised, light settings) to 21 s (768 k-points) on 4 vCPUs (AMD EPYC), summing to 62 s.", "r²SCAN relaxation (6 atoms, 360 k-points, 5 steps): 21 s on 4 vCPUs (AMD EPYC).", "r²SCAN single point with band energies (6 atoms, 392 k-points, bands at 186 k-points): 12 s on 4 vCPUs (AMD EPYC).", "Together these used 7.4 vCPU-minutes."]}}